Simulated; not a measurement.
{"formula": "Sr2NpSe4", "space_group": "Pbam", "property": "band gap", "method": {"name": "HSE06, without phonons or spin–orbit coupling", "program": "dft", "known_error": "We have no test on such magnets, and in our tests on four magnetic dioxides of actinides HSE06 missed the measured gap by 0.3 eV on average."}, "notes": ["Spin–orbit coupling, which is left out, splits a partly filled f shell, and may change this gap markedly.", "Coordinates of k are in the reciprocal axes of the conventional cell.", "The remaining notes are on the crystal's structure and ground state.", "A partly filled 5f shell has several states in r²SCAN, and a calculation can end in one that is up to 0.1 eV per atom above the lowest, with another gap and another ranking of the magnetic orders.", "The ground state's moments on neptunium are the spins alone, without the orbital moments that spin–orbit coupling brings. The real moments on neptunium, and their order, may be quite different, or they may vanish.", "r²SCAN puts the filled 5f levels of neptunium too high and the empty ones too low, so the real gap may be much wider than r²SCAN's.", "r²SCAN+rVV10 can choose the wrong magnetic order, or give one to a crystal that really has none."], "structure": {"cell": {"a": 7.67, "b": 12.478, "c": 4.361}, "sites": [["Sr", "4g", 0.0882, 0.3168, 0], ["Np", "2b", 0, 0, 0.5], ["Se", "4g", 0.233, 0.0493, 0], ["Se", "4h", 0.1312, 0.7933, 0.5]], "relaxed_in": "r²SCAN+rVV10", "starting_structure": "a calculated one from the Alexandria database"}, "values": {"band_gap_eV": 2.2, "gap_type": "indirect", "valence_top_at": "Γ", "conduction_bottom_at": "zone-boundary point k = (0.5, 0, 0.5)", "least_direct_gap_eV": 2.31, "least_direct_gap_at": "zone-boundary point k = (0.5, 0, 0.5)", "band_gap_with_spin_orbit_eV": null}, "ground_state": {"method": "r²SCAN+rVV10", "program": "dft", "energy_above_hull_meV_per_atom": 20, "band_gap_eV": 1.2, "band_gap_with_spin_orbit_eV": 1.11, "magnetic_order": "antiferromagnetic"}, "notes_on_the_results": {"notes": ["HSE06 with spin–orbit coupling isn't set up here for magnets. The change that the coupling makes in r²SCAN+rVV10 would leave a gap of 2.11 eV, but what it does to this partly filled shell there needn't hold in HSE06."]}, "run_times": {"this_property": ["HSE06 single point with band energies (14 atoms, 30 k-points, bands at 7 k-points, spin-polarised): 18 min on 16 vCPUs (Intel Xeon).", "HSE06 single point with band energies (14 atoms, 30 k-points, bands at 7 k-points, spin-polarised): 9.3 min on 32 vCPUs (Intel Xeon).", "PBEsol+U single point, 2 runs (14 atoms, 6 k-points, spin-polarised): 26 to 57 s each on 4 vCPUs (Intel Xeon).", "PBEsol+U search for the lowest filling of the orbitals (14 atoms, 6 k-points, spin-polarised, light settings): 4.4 min on 4 vCPUs (Intel Xeon).", "Together these used 10 vCPU-hours."]}}